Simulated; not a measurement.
{"formula": "VSe2", "space_group": "P-3m1", "property": "the elastic constants, and the bulk, shear and Young's moduli", "method": {"name": "small strains, starting from the crystal as relaxed in rev-vdW-DF2", "program": "VASP 6.6.1", "run_in": "rev-vdW-DF2", "as_run": ["VASP strained the relaxed crystal, in rev-vdW-DF2."], "by_quantity": ["bulk modulus: rev-vdW-DF2, Hill's mean"], "in_general": "The cell is strained slightly along each independent direction, its atoms are relaxed, and the elastic constants are read from the stresses, in the ground state's own method and magnetic order. The moduli are Hill's means for a dense polycrystal at 0 K. They say how a perfect crystal gives at first, and nothing of when it yields or breaks. Our DFT code, VASP or ABINIT gives the forces and stresses, and our own scripts fit the constants to them. Outside our DFT code they also relax the atoms, and they correct VASP's stress for its cutoff.", "caveats": ["The ground state's runs didn't search the filling of the open d or f shell, so a state of lower energy, perhaps with a gap, may have been missed."]}, "notes": ["VASP strained the relaxed crystal, in rev-vdW-DF2."], "caution": "Some of these results are doubtful; see the notes after them.", "values": {"bulk_modulus_in_GPa": 41, "shear_modulus_in_GPa": 28, "Young's_modulus_in_GPa": 69}, "structure": {"cell": {"a": 3.335, "c": 6.147}, "sites": [["V", "1a", 0, 0, 0], ["Se", "2d", "1/3", "2/3", 0.2555]], "relaxed_in": "rev-vdW-DF2", "starting_structure": "a calculated one from the Materials Project"}, "notes_on_the_results": {"notes": ["Elastic constants in GPa (atoms relaxed under strains of about 2%, x along a and y in the plane of a and b): C₁₁ = 129, C₁₂ = 21.5, C₁₃ = 19.5, C₃₃ = 42.4, C₄₄ = 17.1, C₁₄ = −6.7.", "A polycrystal, by Hill's mean: bulk modulus 41.2 GPa, shear modulus 28.5 GPa, Young's modulus 69.5 GPa, Poisson's ratio 0.22. The crystal is so anisotropic that the mean is only a rough guide, since Reuss's and Voigt's bounds put the shear modulus between 23.5 and 33.5 GPa."]}, "run_times": {"this_calculation": ["The learned potential PET-OMat, finite-difference Hessian to precondition DFT's relaxation, 5 runs (3 atoms): 8 s each on 4 vCPUs (Intel Xeon), summing to 40 s.", "VASP, rev-vdW-DF2 relaxation in a fixed cell for the elastic constants, 5 runs (3 atoms, 5,808 k-points, spin-polarised): from 3.1 min (2 steps) to 18 min (3 steps) on 16 vCPUs, summing to 63 min.", "Together these used 17 vCPU-hours."]}}